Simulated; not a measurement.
{"formula": "NiTe2", "space_group": "P-3m1", "property": "relaxed structure and formation energy", "method": {"name": "r²SCAN+rVV10", "program": "dft", "known_error": "On layered crystals in our tests, it missed measured formation enthalpies by 0.08 eV per atom and volumes by 1.9% on average. Its competing phases and elements may have used any of our builds. Put on one zero, their energies agreed within 0.13 meV per atom in nine of ten, but about one magnetic run in fifty ended in another state."}, "notes": ["A learned potential took the relaxation's first steps, and DFT finished it. No distortion of lower symmetry was looked for, except any that an order of spins or orbitals brings, so the crystal may be unstable against one.", "The values with spin–orbit coupling rest on a further run, with no atom moved. All the others leave it out.", "The hull is built from a list of measured and predicted phases of these elements, in the same method. Most of those were relaxed by a learned potential and then loosely by DFT, which in a few left the potential's cell as it was.", "In our tests the cohesive energies of 22 transition metals missed by 0.4 eV per atom on average, and a compound carries its elements' errors in proportion.", "The states at the Fermi level are averaged over about 0.1 eV.", "The formation energy is relative to ferromagnetic fcc Ni and trigonal Te."], "caution": "Some of these results are doubtful; see the notes after them.", "structure": {"cell": {"a": 3.85, "c": 5.288}, "sites": [["Ni", "1a", 0, 0, 0], ["Te", "2d", "1/3", "2/3", 0.2459]], "relaxed_in": "r²SCAN+rVV10", "before_relaxation": {"source": "a measured one from the Crystallography Open Database", "space_group": "P-3m1", "cell": {"a": 3.869, "c": 5.308}, "sites": [["Ni", "1a", 0, 0, 0], ["Te", "2d", "1/3", "2/3", 0.25]]}}, "values": {"formation_energy_eV_per_atom": -0.245, "energy_above_hull_meV_per_atom": 0, "cohesive_energy_eV_per_atom": 3.55, "band_gap_eV": 0.0, "states_at_fermi_level_per_eV_per_atom": 0.52, "unenhanced_sommerfeld_coefficient_mJ_per_K2_per_mol_of_atoms": 1.22, "density_g_per_cm3": 7.68, "volume_Å3_per_atom": 22.62, "magnetic_order": "none", "list_of_orders": [{"order": "parallel spins", "energy_meV_per_magnetic_atom": -0.9}, {"order": "no moments", "energy_meV_per_magnetic_atom": 0}], "formation_energy_with_spin_orbit_eV_per_atom": -0.243, "band_gap_with_spin_orbit_eV": 0.0, "states_at_fermi_level_with_spin_orbit_per_eV_per_atom": 0.54, "dimensions_of_bonding": 2, "is_polar": false, "nearest_neighbours_Å": {"Ni–Te": 2.58}, "neighbours": {"Ni": "6 Te at 2.58 Å [NiTe₆ octahedron, angles 83 to 97°]", "Te": "3 Ni at 2.58 Å"}, "shortest_distances_of_other_pairs_Å": {"Ni–Ni": 3.85}, "lowest_mixture_of_other_formulas": [{"formula": "Ni23Te42", "space_group": "P-1", "share_of_atoms": 0.942, "formation_energy_eV_per_atom": -0.237, "structure_is_from": "the Materials Project"}, {"formula": "Te", "share_of_atoms": 0.058}], "energy_above_that_mixture_meV_per_atom": -22}, "measured": ["Measured at an unlisted temperature: a = 3.869 Å and c = 5.308 Å (Tengner, Zeitschrift für anorganische und allgemeine Chemie 239, 126, 1938; COD 1539163). Cells that old were often given in kX units, and so may be 0.2% too short. The relaxed volume is 1.4% smaller. In the measured cell, the relaxed fractional coordinates put every atom within 0.03 Å of its measured place.", "The measured topological class is that of a semimetal whose bands touch, a type-II Dirac semimetal, by spin- and angle-resolved photoemission, on a single crystal (Ghosh et al., arXiv:1908.04099, 2019).", "Measurements find no magnetic order, down to a low temperature, by magnetic susceptibility, on a single crystal (a Pauli paramagnet; Zheng et al., arXiv:2009.01153, 2020).", "The measured bulk modulus is 53.3 ± 7.4 GPa, fitted with a pressure derivative of 8.1, at room temperature, by x-ray diffraction under pressure, on a powder (Qi et al., Physical Review B, 2020).", "The measured slope of the bulk modulus with pressure is 8.1, at room temperature, by x-ray diffraction under pressure, on a powder (Qi et al., Physical Review B, 2020).", "The measured Sommerfeld coefficient is 5.71 mJ/K² per mole of formula units, at low temperatures, from the heat capacity, on a single crystal (Xu et al., arXiv:1808.07610, 2018).", "Another published value of the Sommerfeld coefficient is 4.59 mJ/K² per mole of formula units, from the low-temperature heat capacity, on a single crystal (Mandal and Singh, arXiv:2009.08690, 2020).", "The measured work function is 4.5 ± 0.1 eV, on the (0001) face (assessed by Chiang et al., arXiv:2609.28268, 2026).", "Measured: Sommerfeld coefficient 1.53 mJ/(K² mol of atoms) (from the low-temperature heat capacity, on a single crystal).", "Measured: density 7.575 g/cm³ (melonite, X-ray density).", "Measured: formation enthalpy -21 kcal/mol (298 K).", "Measured: formation enthalpy -0.304 eV/atom (298 K).", "Measured: volume 22.94 Å³/atom (diffraction)."], "notes_on_the_results": {"notes": ["Through its 6 Te, Ni shares edges with 6 Ni.", "The strongest bonds, judged by their lengths, form layers, and the shortest contact between those is Te–Te at 3.49 Å.", "Another structure of this formula, one from the Materials Project in space group Pa-3, lies 61 meV per atom above the crystal.", "Not all of this formula's structures in our list were calculated, and another may lie nearer to the crystal in energy than the one that is 61 meV per atom higher.", "The relaxed crystal is itself among the listed phases, one from the Materials Project, and the Materials Project or the COD lists a sample in its space group.", "This is the lowest state found from six collinear starts. The list's distances and energies, per Ni, are from rougher runs with fewer k-points, on the structure relaxed from parallel spins. With the two compared states relaxed and with the full k-points, the lowest of them loses its moments."]}, "run_times": {"relaxation_and_ground_state": ["r²SCAN+rVV10 single point, 9 runs: from 3 s (3 atoms, 576 k-points, light settings) to 8 s (6 atoms, 288 k-points, spin-polarised, light settings) on 4 vCPUs, summing to 51 s.", "r²SCAN+rVV10 relaxation, 2 runs (3 atoms, 6 steps): 10 s (700 k-points) and 14 s (3,757 k-points, spin-polarised) on 16 vCPUs (AMD EPYC).", "r²SCAN+rVV10 relaxation, 2 runs (3 atoms, 3,757 k-points, 6 steps): 22 s and 1.8 min (spin-polarised) on 4 vCPUs (Intel Xeon).", "r²SCAN+rVV10 single point with band energies (3 atoms, 800 k-points, bands at 406 k-points): 7 s on 4 vCPUs (AMD EPYC 9R45).", "r²SCAN+rVV10 single point with density of states (3 atoms, 2,304 k-points): 17 s on 4 vCPUs (Intel Xeon Platinum 8488C).", "r²SCAN+rVV10+SOC single point with density of states (3 atoms, 2,304 k-points): 15 s on 16 vCPUs (Intel Xeon).", "Together these used 24 vCPU-minutes."]}}